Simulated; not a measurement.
{"formula": "AgMg2InS4", "space_group": "I-42m", "property": "point defect", "of": {"defect": "Li on Mg's site"}, "method": {"name": "r²SCAN supercell at one k-point, searched from several starting structures in PBEsol, corrected for its size, and set against HSE06's band edges", "program": "VASP 6.6.1, with our DFT code for the band edges and the permittivity, and pydefect 0.10.1 for the correction", "known_error": "Twenty-four acceptors' levels were 0.26 eV from measured ones on average, and mostly too deep, and localised holes were up to 0.8 eV too deep; formation energies were 0.5 eV off for Schottky and Frenkel pairs, nearly all in halides, and a like calculation of neutral oxygen vacancies was 0.8 eV off."}, "notes": ["Charges from +3 to −1 were calculated, in a supercell of 48 atoms whose images lie 10.8 Å apart. There, at one mean-value k-point, away from Γ, VASP relaxed 15 defect structures with PBEsol, and then, with r²SCAN, the best at each charge that the defect held. A relaxation stops, often at its first step in the second functional, once it is predicted to gain under 4 meV more in the first or 8 meV in the second, and that gain is counted. One that runs out of steps may have up to 50 meV left. The size correction (after Kumagai and Oba) uses a static permittivity of 7.4 to 7.6 by axis.", "The remaining notes are on the crystal's structure and ground state.", "r²SCAN puts Cu's and Ag's filled d levels too high, so such a compound's gap is typically 0.6 to 1.1 eV too narrow, and can close."], "caution": "Some of these results are doubtful; see the notes after them.", "values": {"host_band_gap_eV": 2.82, "stable_charges": [0, -1], "further_charges_may_be_stable": true, "transition_levels": [{"charges": "0/-1", "above_valence_band_eV": 0.8, "below_conduction_band_eV": 2.02, "kind": "hole localised at the defect"}], "formation_energy_with_fermi_level_at_valence_band_top_eV": {"+1": 1.26, "0": 0.98, "-1": 1.78}, "formation_energy_with_fermi_level_in_mid_gap_eV": 0.37, "growth_for_these_energies": {"favours_the_defect": "most", "chemical_potentials_from_elements_at_0_K_eV": {"Li": -2.4, "Mg": -3.32}, "in_equilibrium_with": ["the phases into which the crystal would decompose, in its place", "solid MgS from the Materials Project", "solid AgInS₂ from the Materials Project", "solid AgS₂ (structure by analogy)", "solid Ag₂S from the Materials Project", "solid LiInS₂ from the Materials Project"]}, "unpaired_electrons": {"0": 1, "-1": 0}, "capture_of_a_carrier": {"charge_before": 0, "captures": "electron", "zero_phonon_line_eV": 2.02, "relaxation_energy_eV": 0.31, "mean_phonon_energy_meV": 34, "huang_rhys_factor": 9.2, "classical_barrier_to_nonradiative_capture_eV": 2.32, "emission_peak_if_radiative_eV": 1.71, "emission_width_at_300_K_eV": 0.32}}, "structure": {"cell": {"a": 5.797, "c": 11.238}, "sites": [["Ag", "2a", 0, 0, 0], ["Mg", "4d", 0, 0.5, 0.25], ["In", "2b", 0, 0, 0.5], ["S", "8i", 0.2429, 0.2429, 0.3698]], "relaxed_in": "r²SCAN", "starting_structure": "a calculated one from the Alexandria database"}, "ground_state": {"method": "r²SCAN", "program": "our DFT code", "energy_above_hull_meV_per_atom": 15, "magnetic_order": "none"}, "notes_on_the_results": {"notes": ["Aligned by the mean electrostatic potential, HSE06's valence-band top lies 0.49 eV below r²SCAN's, and its conduction-band bottom 0.12 eV above r²SCAN's, whose gap is 2.21 eV with the supercell's settings. Unless it is said below, a deep level stays put while those edges move, so its depth changes by that edge's shift.", "At the level (0/−1) the hole is localised on and around one Ag (one with 4 S neighbours). Its energy is taken from the orbital that it empties, in the distorted cell with that orbital filled, since r²SCAN would spread it out, and moves with the valence-band top from r²SCAN to HSE06. It isn't known whether the defect can turn positive, since no starting structure put a second hole into the first one's distortion.", "At a charge of −1, it has 4 S at 2.43 Å, where Mg had 4 S at 2.45 Å. At a charge of 0 the defect has the localised hole. 39% of its orbital is on one Ag, with 39% in all on two S nearby. The Ag's 4 bonds to S, of 2.53 to 2.59 Å, shorten by between 0.00 and 0.10 Å.", "At a charge of +1 it or the atoms near it can rearrange, but the best such structure that was found misses being stable by 0.28 eV where it comes nearest: it has 4 S at 2.29 to 2.47 Å, where Mg had 4 S at 2.45 Å, and lies 0.5 Å off the site, and 2 S atoms have moved 0.9 to 1.1 Å off their sites, and two S have formed a bond of 2.11 Å.", "These energies put the crystal 15 meV per atom above its competing phases of other formulas, which is within the functional's error, so it is taken as level with them, which narrows the chemical potentials' range or fixes them.", "At a charge of 0 the defect can capture an electron from the conduction-band bottom, which frees 2.02 eV. The atoms then move, by 2.4 amu^½ Å in mass-weighted distance, and give 0.31 eV to phonons, so the emission peaks at 1.71 eV. Of that relaxation, 0.12 eV is the correction for the cell's size, mostly for the ions' polarisation beyond it. The motion and its forces are only those within the cell. By the forces that set off that motion, the phonons' mean energy is 34 meV, and so the Huang–Rhys factor is 9.2. That makes the band 0.24 eV wide at half its height in the cold, and 0.32 eV at 300 K. The two states' parabolas cross 2.3 eV up, which is the classical barrier to capture without light. Any error in HSE06's gap passes into these energies. Stiff modes rule the phonons' mean energy, so the Huang–Rhys factor is a lower bound. In our tests in GaN, this method's emission peaks were 0.15 to 0.9 eV too low.", "With the Fermi level less than 1.04 eV below the conduction-band bottom its energy is below zero, so it would form until it had pushed the Fermi level back.", "Only the nearest neighbours are listed, so longer bonds may be left out. HSE06 often makes so wide a gap too narrow, by a few tenths of an eV or, in the widest, by over 2 eV, so levels may lie further from one edge or both than is given, and one just inside the true gap may be missed. The edges' error also passes into the formation energies of charged states, and of those with a shallow or localised carrier."]}, "run_times": {"this_property": ["Our DFT code, r²SCAN single point (8 atoms, 75 k-points): 7 s on 4 vCPUs (AMD EPYC).", "Our DFT code, HSE06 single point (8 atoms, 75 k-points): 27 s on 16 vCPUs (AMD EPYC).", "Our DFT code, r²SCAN single point with band energies (8 atoms, 5×5×5 k-mesh, bands at 4 k-points): 8 s on 4 vCPUs (AMD EPYC).", "Our DFT code, r²SCAN DFPT Γ-point phonons, permittivity and Born charges with their ground state (8 atoms, 75 k-points, further k-points of its own for the field's response): 19 s on 16 vCPUs (AMD EPYC).", "pydefect, finite-size charge corrections, 19 runs: 2 to 3 s each on 4 vCPUs (AMD EPYC), summing to 41 s.", "Its runs, timed or not, include those on the perfect crystal, and any on an element, but not those behind its hull of competing phases."]}}